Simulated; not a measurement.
{"formula": "CdZnNi2F8", "space_group": "Cmmm", "property": "band gap", "method": {"name": "HSE06, without phonons or spin–orbit coupling", "program": "dft", "known_error": "In our tests on 44 magnetic insulators of 3d metals, HSE06 missed the measured gap, mostly an edge of absorption, by 0.7 eV on average, and was usually too wide."}, "notes": ["Whether the gap is direct is judged in the zone of the magnetic cell, which is twice as large as the crystal's primitive cell and folds its bands.", "Excitations within a partly filled d shell can absorb light far below this gap.", "The remaining notes are on the crystal's structure and ground state.", "r²SCAN+U can choose the wrong magnetic order, or give one to a crystal that really has none."], "values": {"band_gap_eV": 5.39, "gap_type": "indirect", "least_direct_gap_eV": 5.42, "sizes_of_the_largest_moments_within_atomic_spheres_μB": {"Ni": 1.76}}, "structure": {"cell": {"a": 6.742, "b": 6.82, "c": 6.378}, "sites": [["Cd", "2a", 0, 0, 0], ["Zn", "2d", 0, 0, 0.5], ["Ni", "4l", 0, 0.5, 0.2581], ["F", "4i", 0, 0.3211, 0], ["F", "4j", 0, 0.3049, 0.5], ["F", "8o", 0.2052, 0, 0.2702]], "relaxed_in": "r²SCAN+U (U = 2.4 eV on Ni)", "starting_structure": "a calculated one from the Alexandria database"}, "ground_state": {"method": "r²SCAN+U", "program": "dft", "energy_above_hull_meV_per_atom": 30, "band_gap_eV": 4.18, "magnetic_order": "antiferromagnetic"}, "run_times": {"this_property": ["HSE06 single point (24 atoms, 16 k-points, spin-polarised): 22 s on 16 vCPUs (Intel Xeon)."]}}